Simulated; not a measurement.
{"formula": "Sr2MgIn2", "space_group": "C2/m", "property": "plasma frequency and Fermi velocity", "method": {"name": "r²SCAN", "program": "The DFT code and BoltzTraP2 26.3.1", "known_error": "In our tests on 28 metals, its plasma frequencies missed the measured ones by 13% in the median and were mostly too high, most of all in the magnets Fe and FeSn, at 1.7 and 2.6 times the measured."}, "notes": ["BoltzTraP2 interpolated the bands from 4121 irreducible k-points. The sums over the Fermi surface are at 300 K, without spin–orbit coupling. The plasma frequency is Drude's, unscreened. All electrons are taken to have one mean free path λ, which isn't calculated. Correlations that make electrons heavier are left out."], "values": {"plasma_frequency_eV": 3.02, "rms_fermi_velocity_1e5_m_per_s": 3.7, "resistivity_times_mean_free_path_1e-16_ohm_m2": 22.1, "lowest_plasma_frequency_eV": 2.64, "highest_plasma_frequency_eV": 3.52, "resistivity_times_mean_free_path_along_best_axis_1e-16_ohm_m2": 16.5, "resistivity_times_mean_free_path_along_worst_axis_1e-16_ohm_m2": 28.2}, "structure": {"cell": {"a": 12.416, "b": 4.985, "c": 12.114, "beta": 118.26}, "sites": [["Sr", "4i", 0.0036, 0, 0.3284], ["Sr", "4i", 0.1867, 0, 0.1051], ["Mg", "4i", 0.2775, 0, 0.6339], ["In", "4i", 0.3643, 0, 0.4328], ["In", "4i", 0.4844, 0, 0.1157]], "relaxed_in": "r²SCAN", "starting_structure": "a calculated one from the Alexandria database"}, "ground_state": {"method": "r²SCAN", "program": "dft", "energy_above_hull_meV_per_atom": 28, "magnetic_order": "none"}, "notes_on_the_results": {"notes": ["The plasma frequency is 3.52 eV along b, 2.82 at 3° from the normal to the bc plane and 2.64 at 3° from c, with a root mean square of 3.02. On their own k-mesh, these sums have 0.84 states per eV and atom at the Fermi level.", "The resistivity times λ is 16.5 × 10⁻¹⁶ Ω m² along b, 25.3 at 7° from a and 28.2 at 7° from the normal to the ab plane, with a harmonic mean of 22.1."]}, "run_times": {"this_property": ["r²SCAN single point with band energies, 10 runs (10 atoms, 128 k-points): from 10 s (bands at 69 k-points) to 68 s (bands at 2,061 k-points) on 16 vCPUs (AMD EPYC), summing to 5.0 min.", "BoltzTraP2, band interpolation and Boltzmann transport, 4 runs (10 atoms): from 3 s (6 bands, 69 irreducible k-points) to 14 s (7 bands, 1,543 irreducible k-points) on 4 vCPUs (AMD EPYC), summing to 26 s.", "BoltzTraP2, band interpolation and Boltzmann transport (10 atoms, 7 bands, 4,121 irreducible k-points): 38 s on 32 vCPUs (AMD EPYC).", "Together these used 1.7 vCPU-hours."]}}